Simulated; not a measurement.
{"formula": "Zr2V3Mn", "space_group": "R-3m", "property": "orbital make-up of the electronic states", "method": {"name": "r²SCAN, with Löwdin's projections of the states", "program": "our DFT code", "known_error": "In our tests on 61 crystals, our DFT code and VASP agreed within 0.05 eV on a centre and 1 point on a share nine times in ten, but another choice of orbitals often changes a share by 10 to 60% of itself, and typically moves a centre by 0.1 eV, or by 0.3 for an early metal's d and 0.7 for a metal's p."}, "notes": ["Our DFT code projects the states on free atoms' orbitals, made orthogonal by Löwdin's method, and our own script averages over energy, so counts and shares are approximate.", "A shell's centre is the mean energy of the middle 80% of its filled states, over all its element's atoms, and its marks are the means around their 10% and 90% points. Its count includes its share of the bonds, so a formally empty shell has one too.", "Energies are from the Fermi level, and states are counted down to −12 eV, or −17 for Zr 4d and V 3d. A shell may have gaps between its marks, so its centre is a mean and needn't be a level. Weight in a distant band can pull a mark far out, and the centre too.", "Densities of states are of both spins, and are converged to about 5%, except beside narrow peaks and in dips. Those at the Fermi level are averaged over about 0.1 eV, so beside a steep edge they take in its tail.", "The rest of the states lies in shells that aren't named, such as most elements' outer s, or in no orbital, as between the atoms. Most metals' empty p shells aren't projected on, so their neighbours' counts and shares take in part of that weight.", "The remaining notes are on the crystal's structure and ground state.", "r²SCAN can give a metal moments that are too large, or that the real one lacks, and can choose the wrong order."], "values": {"filled_shells": {"Zr 4d": {"electrons_per_atom": 3.2, "centre_eV": -1.39, "lower_mark_eV": -3.2, "upper_mark_eV": -0.3}, "V 3d": {"electrons_per_atom": 3.9, "centre_eV": -1.38, "lower_mark_eV": -2.9, "upper_mark_eV": -0.4}, "Mn 3d": {"electrons_per_atom": 5.7, "centre_eV": -2.3, "lower_mark_eV": -3.2, "upper_mark_eV": -0.7}}, "states_at_the_fermi_level_per_eV_per_atom": 0.8, "mean_states_per_eV_per_atom_in_ranges_from_the_fermi_level": {"−1.5 to 0 eV": 1.62, "−0.3 to 0 eV": 1.07, "0 to 0.3 eV": 0.85, "0 to 1.5 eV": 1.11}, "shares_at_the_fermi_level_percent": {"V 3d": 47, "Zr 4d": 29, "Mn 3d": 6, "the rest": 18}, "states_at_the_fermi_level_per_eV_per_atom_of_its_element": {"Zr 4d": 0.7, "V 3d": 0.75, "Mn 3d": 0.3}}, "structure": {"cell": {"a": 5.261, "c": 12.534}, "sites": [["Zr", "6c", 0, 0, 0.3749], ["V", "9d", 0.5, 0, 0.5], ["Mn", "3a", 0, 0, 0]], "relaxed_in": "r²SCAN", "starting_structure": "a calculated one from the Alexandria database"}, "ground_state": {"method": "r²SCAN", "program": "our DFT code", "energy_above_hull_meV_per_atom": 13, "magnetic_order": "ferrimagnetic"}, "notes_on_the_results": {"notes": ["Within 1.5 eV of the Fermi level the density of states, per eV and atom and averaged over about 0.1 eV, is highest (2.06) at −1.25 eV. It stays above half of that from −1.63 to −0.12 eV, which reaches beyond those 1.5 eV. Within 1.5 eV of the Fermi level it is lowest (0.56) at +0.55 eV."]}, "run_times": {"this_property": ["Our DFT code, r²SCAN single point with density of states (6 atoms, 8×8×8 k-mesh, 15×15×15 k-mesh for the density of states, spin-polarised): 30 s on 16 vCPUs (AMD EPYC)."]}}